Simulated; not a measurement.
{"formula": "Y6Si2BiTe3", "space_group": "C2/m", "property": "relaxed structure and formation energy", "method": {"name": "r²SCAN+rVV10", "program": "dft"}, "notes": ["A learned potential took the relaxation's first steps, and DFT finished it. No distortion of lower symmetry was looked for, except any that an order of spins or orbitals brings, so the crystal may be unstable against one.", "The values with spin–orbit coupling rest on a further run, with no atom moved. All the others leave it out.", "The hull is built from a list of measured and predicted phases of these elements, in the same method. Most of those were relaxed by a learned potential and then loosely by DFT, which in a few left the potential's cell as it was.", "In our tests the cohesive energies of 22 transition metals missed by 0.4 eV per atom on average, and a compound carries its elements' errors in proportion.", "Without spin–orbit coupling, which lowers free atoms of Tl, Pb, Bi and Po, the cohesive energy is too high.", "The states at the Fermi level are averaged over about 0.1 eV.", "A label such as Y1 counts that element's sites, in the structure's order.", "The formation energy is relative to hcp Y (ferromagnetic in r²SCAN+rVV10, unlike the real metal; the moments lower that metal by about 40 meV per Y atom), diamond Si, rhombohedral Bi and trigonal Te.", "Our list of phases has no other structure of this formula, so none was compared."], "structure": {"cell": {"a": 18.831, "b": 4.275, "c": 8.673, "beta": 103.77}, "sites": [["Y", "4i", 0.1694, 0, 0.1124], ["Y", "4i", 0.1746, 0, 0.5674], ["Y", "4i", 0.4872, 0, 0.745], ["Si", "4i", 0.3318, 0, 0.6638], ["Bi", "2a", 0, 0, 0], ["Te", "2c", 0, 0, 0.5], ["Te", "4i", 0.3375, 0, 0.1659]], "relaxed_in": "r²SCAN+rVV10", "before_relaxation": {"source": "a calculated one from the Alexandria database", "space_group": "C2/m", "cell": {"a": 18.883, "b": 4.29, "c": 8.726, "beta": 103.67}, "sites": [["Y", "4i", 0.1701, 0, 0.1143], ["Y", "4i", 0.1746, 0, 0.5671], ["Y", "4i", 0.4868, 0, 0.7436], ["Si", "4i", 0.3314, 0, 0.663], ["Bi", "2a", 0, 0, 0], ["Te", "2c", 0, 0, 0.5], ["Te", "4i", 0.3378, 0, 0.1657]]}}, "values": {"formation_energy_eV_per_atom": -1.352, "energy_above_hull_meV_per_atom": 11, "cohesive_energy_eV_per_atom": 5.16, "band_gap_eV": 0.0, "states_at_fermi_level_per_eV_per_atom": 0.21, "unenhanced_sommerfeld_coefficient_mJ_per_K2_per_mol_of_atoms": 0.49, "density_g_per_cm3": 5.79, "volume_Å3_per_atom": 28.25, "magnetic_order": "none", "formation_energy_with_spin_orbit_eV_per_atom": -1.344, "band_gap_with_spin_orbit_eV": 0.0, "states_at_fermi_level_with_spin_orbit_per_eV_per_atom": 0.21, "dimensions_of_bonding": 3, "is_polar": false, "nearest_neighbours_Å": {"Y–Si": 2.84, "Y–Bi": 3.04, "Y–Te": 3.06}, "neighbours": {"Y1": "2 Si at 2.89 Å, 3 Te (1 at 3.09 and 2 at 3.20 Å) and 1 Bi at 3.11 Å", "Y2": "3 Si (1 at 2.88 and 2 at 2.91 Å) and 3 Te at 3.20 Å", "Y3": "1 Si at 2.84 Å, 2 Bi at 3.04 Å and 3 Te (2 at 3.06 and 1 at 3.21 Å)", "Si": "6 Y at 2.84 to 2.91 Å [octahedron, angles 85 to 95°]", "Bi": "6 Y (4 at 3.04 and 2 at 3.11 Å) [octahedron, angles 83 to 97°]", "Te1": "6 Y (4 at 3.06 and 2 at 3.20 Å) [TeY₆ octahedron, angles 83 to 97°]", "Te2": "6 Y (1 at 3.09, 4 at 3.20 and 1 at 3.21 Å) [TeY₆ octahedron, angles 82 to 96°]"}, "shortest_distances_of_other_pairs_Å": {"Y–Y": 3.92}, "lowest_mixture_of_other_formulas": [{"formula": "Y3SiTe2", "space_group": "Fddd", "share_of_atoms": 0.75, "formation_energy_eV_per_atom": -1.46, "structure_is_by_analogy": true}, {"formula": "YBi", "space_group": "Fm-3m", "share_of_atoms": 0.167, "formation_energy_eV_per_atom": -1.141, "structure_is_from": "the Materials Project"}, {"formula": "YSi", "space_group": "Cmcm", "share_of_atoms": 0.083, "formation_energy_eV_per_atom": -0.925, "structure_is_from": "the Materials Project"}], "energy_above_that_mixture_meV_per_atom": 11}, "notes_on_the_results": {"notes": ["Through its 3 Te, each Y shares edges with 3 Y, and corners with 9 Y (Y–Te–Y 82 to 180°). That count leaves out Si and Bi.", "No lower state came from starting with parallel spins."], "on_the_method": {"known_error": "On compounds with a large volume per atom in our tests, it missed measured formation enthalpies by 0.06 eV per atom and volumes by 1.7% on average. Its competing phases and elements may have used any of our builds. Put on one zero, their energies agreed within 0.13 meV per atom in nine of ten, but about one magnetic run in fifty ended in another state."}}, "run_times": {"relaxation_and_ground_state": ["The learned potential PET-MAD, first guess at the structure, which DFT may not use (12 atoms): 13 s on 4 vCPUs (AMD EPYC).", "r²SCAN+rVV10 single point (12 atoms, 36 k-points, spin-polarised): 22 s on 4 vCPUs (AMD EPYC).", "r²SCAN+rVV10 single point, 4 runs (12 atoms): from 7 s (96 k-points, light settings) to 15 s (288 k-points) on 16 vCPUs (AMD EPYC), summing to 44 s.", "r²SCAN+rVV10 relaxation (12 atoms, 135 k-points, 5 steps): 13 s on 16 vCPUs (AMD EPYC).", "r²SCAN+rVV10 single point with band energies (12 atoms, 135 k-points, bands at 196 k-points): 19 s on 16 vCPUs (AMD EPYC).", "r²SCAN+rVV10 single point with density of states (12 atoms, 80 k-points, 640-point k-mesh for the density of states): 20 s on 16 vCPUs (AMD EPYC).", "r²SCAN+rVV10+SOC single point with density of states (12 atoms, 80 k-points, 640-point k-mesh for the density of states): 67 s on 16 vCPUs (AMD EPYC).", "Together these used 46 vCPU-minutes."]}}